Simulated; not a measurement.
{"material": "amorphous SiO₂/largely crystalline HfO₂ with an oxide layer of 75% V and 25% Nb", "family": "dipole layers between amorphous silica and largely crystalline hafnia", "design": {"dopant": "V", "codopant": "Nb", "share": 25}, "added_cations_1e14_per_cm2": {"Nb": 1.81, "V": 5.44}, "method": "Learned potentials made this structure. NEP89 quenched the two films, and PET-MAD relaxed them, and then, with every mass set to 25 u, melted the middle of the stack at 5000 K, held it at 3200 K for 4.5 ps, cooled it to 1400 K in 9 ps and then to 100 K, and relaxed it. r²SCAN at 500 eV (PAW, Γ point, dipole correction) then relaxed it for up to 12 steps, towards 0.12 eV/Å. Atoms tagged 0 stayed where the potentials put them, and those tagged 2 moved as one body. The undoped stacks' and crystalline oxides' values were calculated beforehand in the DFT code, with the same PAW files. A threshold shift is the vacuum step of a blank, which is the same stack with a layer of HfO₂, less this stack's.", "check_against_measurements": "This method missed its check: for six elements, differences between mean shifts were 0.32 V off, where 0.25 was allowed and predicting no change gives 0.44. That supports a large change's direction, and not its size. The other quantities are unchecked. No measured shift was compared for Nb. No measured shift was compared for V.", "limits": "There is no silicon channel, gate metal or fixed charge, and the layer was put at the interface by hand. The potentials have no explicit long-range electrostatics. PET-MAD's energies favour large dipoles more than r²SCAN's do, so it probably exaggerates differences between layers. The slab's free faces can set its gap. The melt's height is fixed by an assumed volume for each oxide, which the added thickness mostly repeats.", "note": "This is one small glass. Its step scatters from glass to glass by 0.6 to 1.2 V, depending on the layer, so only the mean of many is a prediction. A state's shares are as the DFT code divides it among the atoms, and another division would give other shares.", "zero_of_the_shifts": "The blank only adds HfO₂ to HfO₂, which should shift nothing, yet its vacuum step lies 0.26 ± 0.05 V from that of the stack with no layer, for an unknown cause. So the zero of these shifts is unsure by about that much, and those from the blank were mostly more negative than the measured ones.", "threshold_shift_of_all_cells_V": {"mean": -0.271, "standard_error": 0.072, "cells": 125, "mean_from_the_stack_with_no_layer": -0.012}, "r2SCAN": {"vacuum_step_hafnia_less_silica_eV": -1.361, "slab_gap_eV": 1.783, "highest_filled_state_shares": {"Si": 0.01, "O": 0.94, "Hf": 0.03, "V": 0.01, "Nb": 0.01}, "lowest_empty_state_shares": {"Si": 0.0, "O": 0.23, "Hf": 0.02, "V": 0.74, "Nb": 0.01}, "threshold_shift_V": -0.112, "largest_force_left_eV_per_angstrom": 0.081, "dopants": {"Nb": {"effective_coordination_number": 5.01, "oxygen_bond_angstrom": 1.939, "share_of_its_oxygens_on_Si": 0.18, "share_of_its_oxygens_on_Hf": 0.45}, "V": {"effective_coordination_number": 3.85, "oxygen_bond_angstrom": 1.731, "share_of_its_oxygens_on_Si": 0.05, "share_of_its_oxygens_on_Hf": 0.64}}, "Si_O_Si_bridges": 45, "oxygens_on_one_Si": 6, "O_O_bonds": 0}, "structure_from_the_learned_potentials": {"cell_angstrom": [10.5, 10.5, 30.0], "elements": "Si Si O O O O O Si O O Si O O O Si O O O Si O O Si Si O O O O Si O O O O Si O Si O Si O Si O O O O O Si O Si Si Si O O Si Si O O O O O O Si O O O O O Si O Si Si O Si O O O O Hf O Hf Hf Hf O O O O O O Hf Hf Hf O O O Hf Hf Hf O O O O O Hf O O O O Hf Hf O O Hf O Hf O O O Hf Hf O O O Hf Hf O O Hf O Hf Hf O Hf O Hf O O O O O O O O O O O O O O O O V O O O O O O V Nb V V O V O Nb V O O O O O O O O", "tags": "0001110101000000110010010001101100011110110111111000000001011011000101102221221221121121121221121121222211112222121212121211112221221111111122221111111111111111111111111111", "positions_angstrom": [[7.484, 8.54, 6.213], [7.099, 0.85, 6.201], [1.597, 6.34, 5.87], [5.086, 0.506, 11.842], [5.423, 4.024, 12.188], [8.82, 10.11, 11.912], [4.735, 9.194, 8.879], [1.996, 8.665, 11.612], [6.748, 2.186, 5.335], [0.269, 0.926, 11.11], [2.865, 2.581, 6.338], [6.34, 3.605, 7.445], [8.898, 7.745, 6.259], [1.711, 3.65, 5.901], [1.023, 4.974, 6.512], [5.766, 0.5, 7.101], [3.052, 5.855, 16.229], [7.891, 4.868, 11.985], [5.43, 6.338, 5.976], [4.28, 2.982, 5.697], [5.818, 2.405, 10.104], [6.027, 9.98, 8.351], [9.657, 0.68, 8.031], [9.765, 3.129, 11.377], [5.428, 6.012, 7.591], [2.886, 7.628, 7.827], [1.308, 4.886, 8.114], [2.162, 3.159, 13.473], [1.547, 6.061, 10.416], [9.919, 5.189, 6.32], [6.704, 0.111, 9.712], [10.4, 5.615, 12.385], [6.574, 5.019, 8.228], [10.076, 2.051, 8.826], [5.82, 3.424, 5.904], [1.527, 3.132, 10.112], [6.321, 1.119, 10.948], [3.03, 2.055, 12.677], [1.477, 5.877, 12.045], [6.456, 7.503, 5.546], [3.233, 1.259, 10.226], [9.701, 5.113, 9.906], [7.07, 8.876, 7.761], [2.072, 7.324, 12.553], [5.376, 3.876, 10.587], [6.336, 4.923, 9.802], [9.377, 4.761, 11.461], [3.495, 0.802, 11.783], [9.928, 9.972, 10.792], [3.097, 2.569, 7.937], [2.08, 8.963, 5.741], [1.762, 10.338, 6.571], [2.645, 7.499, 6.222], [8.332, 1.097, 7.221], [2.472, 10.2, 8.015], [7.482, 9.965, 5.401], [10.321, 6.966, 8.271], [2.762, 8.516, 10.221], [4.007, 6.961, 5.533], [0.514, 5.797, 9.209], [2.634, 10.0, 12.275], [2.395, 1.121, 5.817], [9.559, 10.049, 9.211], [3.865, 3.978, 10.025], [0.201, 0.15, 6.901], [9.241, 6.435, 7.149], [7.943, 5.784, 7.841], [0.174, 2.34, 10.276], [3.154, 8.936, 8.749], [0.438, 8.792, 11.172], [2.987, 2.719, 9.532], [5.884, 4.93, 5.248], [5.418, 4.227, 22.735], [5.42, 7.728, 22.728], [7.946, 0.734, 22.929], [4.986, 7.972, 20.666], [7.943, 7.732, 22.926], [4.162, 0.728, 24.312], [2.595, 0.676, 20.352], [9.411, 4.23, 24.324], [2.692, 7.724, 22.919], [1.317, 5.969, 21.12], [0.824, 4.296, 16.077], [0.171, 0.74, 22.731], [7.387, 5.327, 18.502], [1.614, 8.471, 18.321], [4.163, 4.226, 24.318], [1.294, 0.177, 17.361], [2.328, 7.808, 16.622], [5.452, 2.48, 24.692], [9.022, 5.616, 20.499], [0.167, 4.228, 22.741], [9.412, 7.731, 24.313], [7.93, 7.08, 19.493], [9.917, 1.35, 20.808], [3.012, 2.474, 24.747], [9.864, 9.954, 17.361], [3.075, 3.521, 17.741], [0.203, 9.482, 24.675], [5.026, 1.957, 16.588], [1.58, 9.478, 23.208], [0.17, 7.726, 22.731], [2.696, 0.731, 22.922], [3.013, 9.476, 24.733], [7.836, 2.082, 16.544], [5.97, 0.632, 20.592], [7.237, 4.233, 20.306], [5.731, 4.513, 16.771], [8.262, 5.986, 24.746], [9.415, 0.732, 24.316], [5.422, 0.738, 22.733], [1.576, 2.478, 23.221], [6.897, 5.045, 14.689], [5.451, 9.479, 24.68], [1.999, 9.551, 15.883], [6.828, 5.98, 23.218], [9.268, 1.414, 12.817], [7.943, 4.231, 22.938], [1.658, 9.496, 21.151], [3.013, 5.981, 24.744], [0.171, 4.498, 20.468], [6.83, 9.482, 23.216], [9.169, 3.1, 20.247], [6.688, 9.302, 21.106], [1.381, 7.784, 20.215], [6.843, 2.414, 21.159], [4.16, 7.725, 24.308], [1.575, 5.975, 23.22], [8.264, 9.481, 24.744], [9.789, 2.67, 15.557], [0.202, 5.982, 24.692], [6.828, 2.482, 23.223], [6.327, 2.075, 14.378], [8.395, 0.46, 19.841], [3.278, 7.295, 20.096], [5.62, 3.698, 19.204], [5.829, 0.941, 18.679], [6.596, 6.128, 20.965], [9.159, 6.835, 17.806], [4.155, 1.941, 20.406], [8.264, 2.48, 24.752], [5.451, 5.979, 24.684], [0.204, 2.478, 24.695], [2.692, 4.227, 22.935], [3.025, 3.401, 14.861], [8.69, 3.205, 13.82], [0.52, 0.487, 19.44], [5.902, 7.689, 18.901], [5.991, 8.512, 17.15], [4.36, 8.335, 16.899], [0.624, 1.83, 16.713], [0.579, 6.849, 16.16], [2.929, 0.853, 18.409], [7.413, 1.766, 11.97], [9.68, 8.355, 19.845], [10.2, 5.742, 17.106], [4.556, 2.391, 18.494], [7.058, 5.332, 16.63], [9.097, 9.688, 18.813], [1.261, 2.445, 21.016], [6.463, 1.356, 15.913], [2.242, 4.605, 12.681], [6.949, 3.812, 13.381], [2.522, 4.258, 16.281], [4.231, 9.865, 20.551], [9.351, 0.908, 14.654], [8.875, 4.624, 16.398], [0.673, 2.616, 13.794], [6.369, 9.979, 16.242], [0.524, 5.186, 18.572], [7.693, 8.947, 18.301], [6.71, 7.113, 16.422]]}, "structure_after_r2SCAN": {"cell_angstrom": [10.5, 10.5, 30.0], "elements": "Si Si O O O O O Si O O Si O O O Si O O O Si O O Si Si O O O O Si O O O O Si O Si O Si O Si O O O O O Si O Si Si Si O O Si Si O O O O O O Si O O O O O Si O Si Si O Si O O O O Hf O Hf Hf Hf O O O O O O Hf Hf Hf O O O Hf Hf Hf O O O O O Hf O O O O Hf Hf O O Hf O Hf O O O Hf Hf O O O Hf Hf O O Hf O Hf Hf O Hf O Hf O O O O O O O O O O O O O O O O V O O O O O O V Nb V V O V O Nb V O O O O O O O O", "tags": "0001110101000000110010010001101100011110110111111000000001011011000101102221221221121121121221121121222211112222121212121211112221221111111122221111111111111111111111111111", "positions_angstrom": [[7.484, 8.54, 6.213], [7.099, 0.85, 6.201], [1.597, 6.34, 5.87], [5.061, 0.519, 11.849], [5.405, 4.071, 12.178], [8.812, 10.141, 11.927], [4.735, 9.194, 8.879], [1.984, 8.685, 11.615], [6.748, 2.186, 5.335], [0.255, 0.949, 11.118], [2.865, 2.581, 6.338], [6.34, 3.605, 7.445], [8.898, 7.745, 6.259], [1.711, 3.65, 5.901], [1.023, 4.974, 6.512], [5.766, 0.5, 7.101], [2.946, 5.986, 16.263], [7.878, 4.902, 11.99], [5.43, 6.338, 5.976], [4.28, 2.982, 5.697], [5.78, 2.416, 10.114], [6.027, 9.98, 8.351], [9.657, 0.68, 8.031], [9.738, 3.147, 11.374], [5.428, 6.012, 7.591], [2.886, 7.628, 7.827], [1.308, 4.886, 8.114], [2.134, 3.201, 13.471], [1.538, 6.085, 10.402], [9.919, 5.189, 6.32], [6.689, 0.129, 9.713], [10.394, 5.636, 12.374], [6.574, 5.019, 8.228], [10.076, 2.051, 8.826], [5.82, 3.424, 5.904], [1.508, 3.155, 10.113], [6.294, 1.131, 10.952], [3.009, 2.072, 12.715], [1.468, 5.898, 12.025], [6.456, 7.503, 5.546], [3.204, 1.287, 10.247], [9.694, 5.12, 9.902], [7.07, 8.876, 7.761], [2.063, 7.338, 12.542], [5.355, 3.897, 10.578], [6.335, 4.923, 9.799], [9.362, 4.782, 11.459], [3.471, 0.828, 11.801], [9.914, 9.996, 10.804], [3.097, 2.569, 7.937], [2.08, 8.963, 5.741], [1.762, 10.338, 6.571], [2.645, 7.499, 6.222], [8.332, 1.097, 7.221], [2.472, 10.2, 8.015], [7.482, 9.965, 5.401], [10.321, 6.966, 8.271], [2.746, 8.545, 10.223], [4.007, 6.961, 5.533], [0.509, 5.796, 9.203], [2.618, 10.019, 12.286], [2.395, 1.121, 5.817], [9.552, 10.06, 9.22], [3.847, 4.002, 10.015], [0.201, 0.15, 6.901], [9.241, 6.435, 7.149], [7.943, 5.784, 7.841], [0.159, 2.358, 10.278], [3.154, 8.936, 8.749], [0.428, 8.822, 11.186], [2.969, 2.738, 9.53], [5.884, 4.93, 5.248], [5.098, 4.372, 22.826], [5.1, 7.872, 22.819], [7.626, 0.878, 23.02], [4.783, 8.079, 20.73], [7.623, 7.876, 23.017], [3.841, 0.872, 24.403], [2.366, 0.8, 20.435], [9.091, 4.374, 24.415], [2.371, 7.869, 23.01], [1.02, 6.104, 21.199], [0.733, 4.404, 16.076], [-0.149, 0.885, 22.821], [7.142, 5.446, 18.519], [1.45, 8.593, 18.413], [3.843, 4.37, 24.408], [1.067, 0.257, 17.432], [2.195, 7.923, 16.72], [5.131, 2.624, 24.783], [8.772, 5.707, 20.539], [-0.153, 4.372, 22.832], [9.092, 7.875, 24.404], [7.726, 7.164, 19.522], [9.651, 1.462, 20.869], [2.692, 2.618, 24.837], [9.641, 10.061, 17.414], [2.95, 3.601, 17.713], [-0.117, 9.627, 24.766], [4.96, 2.021, 16.61], [1.26, 9.623, 23.298], [-0.151, 7.871, 22.821], [2.375, 0.875, 23.012], [2.693, 9.62, 24.824], [7.761, 2.116, 16.559], [5.689, 0.762, 20.68], [6.997, 4.33, 20.35], [5.612, 4.57, 16.726], [7.942, 6.13, 24.836], [9.095, 0.876, 24.406], [5.102, 0.882, 22.824], [1.256, 2.622, 23.311], [6.835, 5.14, 14.691], [5.131, 9.623, 24.77], [1.806, 9.637, 15.965], [6.508, 6.124, 23.308], [9.238, 1.451, 12.828], [7.623, 4.375, 23.029], [1.378, 9.64, 21.236], [2.693, 6.125, 24.834], [-0.065, 4.59, 20.557], [6.51, 9.627, 23.307], [8.904, 3.208, 20.308], [6.418, 9.444, 21.204], [1.183, 7.914, 20.315], [6.574, 2.544, 21.245], [3.84, 7.869, 24.398], [1.255, 6.119, 23.311], [7.944, 9.626, 24.835], [9.716, 2.763, 15.562], [-0.118, 6.127, 24.782], [6.507, 2.626, 23.313], [6.272, 2.148, 14.375], [8.154, 0.55, 19.91], [3.064, 7.395, 20.203], [5.501, 3.664, 19.14], [5.538, 0.882, 18.743], [6.338, 6.243, 21.012], [8.982, 6.89, 17.863], [3.92, 2.066, 20.443], [7.944, 2.625, 24.842], [5.131, 6.124, 24.775], [-0.117, 2.622, 24.785], [2.372, 4.371, 23.026], [2.963, 3.515, 14.864], [8.641, 3.259, 13.814], [0.264, 0.604, 19.504], [5.708, 7.808, 18.959], [5.85, 8.632, 17.205], [4.202, 8.509, 16.993], [0.477, 1.944, 16.79], [0.462, 6.922, 16.286], [2.694, 0.954, 18.485], [7.382, 1.785, 11.971], [9.479, 8.449, 19.881], [10.05, 5.797, 17.182], [4.356, 2.394, 18.477], [6.916, 5.426, 16.648], [8.896, 9.798, 18.88], [0.975, 2.581, 21.101], [6.391, 1.417, 15.908], [2.23, 4.618, 12.639], [6.905, 3.891, 13.396], [2.43, 4.382, 16.268], [3.963, 9.974, 20.653], [9.315, 0.983, 14.669], [8.75, 4.686, 16.455], [0.64, 2.675, 13.8], [6.268, 10.058, 16.235], [0.323, 5.192, 18.64], [7.495, 9.056, 18.343], [6.518, 7.22, 16.469]]}, "run_times": ["melt and quench of 2 cells with the learned potential PET-MAD, 64 runs (172 atoms): 3,737 to 7,446 s each on 4 vCPUs (AMD EPYC, Intel Xeon).", "r²SCAN relaxation, 128 runs (172 atoms): 113 to 1,363 s each on 16 vCPUs (AMD EPYC, Intel Xeon).", "HSE06 single point, 4 runs (172 atoms): 660 to 1,230 s each on 16 vCPUs (AMD EPYC, Intel Xeon)."]}